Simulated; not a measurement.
{"formula": "Ta2CoIr5", "space_group": "Amm2", "property": "magnetic moments under pressure", "method": {"name": "r²SCAN, from cells of slightly less and more volume with the shape and atoms relaxed, at 0 K", "program": "dft", "known_error": "In our tests of r²SCAN on three strongly magnetic metals, the net moment's fall with pressure was within 12% of the measured one in two of them, but three times too small in YFe₂, and in 29 crystals whose d ln m/d ln V was 1 or more, another meta-GGA found no magnetic order in half, and typically differed by a factor of two in the rest."}, "notes": ["The values leave out spin–orbit coupling.", "The remaining notes are on the crystal's structure and ground state.", "r²SCAN puts the magnetic metals Cr, Fe and Co too low in energy beside many of their compounds, so one that has been made can seem unstable, most of all where that element is among its competing phases.", "r²SCAN can give a metal moments that are too large, or that the real one lacks, and can choose the wrong order."], "structure": {"cell": {"a": 4.419, "b": 5.516, "c": 9.504}, "sites": [["Ta", "2a", 0, 0, 0], ["Ta", "2b", 0.5, 0, 0.3332], ["Co", "2a", 0, 0, 0.5007], ["Ir", "2b", 0.5, 0, 0.828], ["Ir", "4d", 0, 0.245, 0.7482], ["Ir", "4e", 0.5, 0.2421, 0.58]], "relaxed_in": "r²SCAN", "starting_structure": "a calculated one from the Open Quantum Materials Database"}, "values": {"log_moment_slope_with_log_volume": 2.26, "hydrostatic_bulk_modulus_GPa": 319}, "ground_state": {"method": "r²SCAN", "program": "dft", "energy_above_hull_meV_per_atom": 11, "magnetic_order": "antiferromagnetic"}, "notes_on_the_results": {"notes": ["With 2% less and more volume (steps of 0.02 in ln V), and the shape and atoms relaxed, in the same magnetic order, the pressure changes by +6.67 and −6.07 GPa, which is a bulk modulus of 319 GPa. Each 1% of volume changes a by 0.31%, b by 0.35% and c by 0.33%.", "The integral of the spin density's size, which is 0.27 μB per atom, changes by −4.67% when squeezed and by +4.36% when stretched, so d ln m/d ln V is 2.26."]}, "run_times": {"this_property": ["r²SCAN relaxation in a fixed cell, 6 runs (16 atoms, 392 k-points, spin-polarised): from 67 s (2 steps) to 3.5 min (4 steps) on 16 vCPUs (Intel Xeon), summing to 12 min."]}}